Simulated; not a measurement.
{"film": "Ru", "face": "Ru(0001)", "precursor": "Ru(MeCp)2", "co_reactants": ["HI", "H2"], "abbreviations": {"MeCpH": "1-methylcyclopentadiene, C6H8", "MeCp": "methylcyclopentadienyl, C6H7"}, "about": "A calculated cycle of thermal atomic layer deposition (ALD), in growth on one face of the film itself, so it says nothing of nucleation on another material. Its values are calculated, and use a measurement only where they say so. The precursor and the process may never have been tried, and volatility wasn't calculated. * marks an adsorbed species, (g) a gas and (s) a solid. Formulas show which atoms are joined, and no multiple bonds.", "caveat": "In rev-vdW-DF2's tests of this slab with Cl, CO and an adatom, a finer k-mesh than the energies' moved an energy of adsorption by up to 0.01 eV (0.5%), a wider cell (where the site was the same) by 0.01 eV (0.6%), and more held layers by 0.07 eV (3.3%), where the percentages are of those energies' mean size.", "series": ["Thermal ALD on Ru(0001) with HI and then H2, in which the metal's precursor changes", "Thermal ALD on Ru(0001) from Ru(MeCp)2, in which the co-reactant changes", "Thermal ALD from Ru(MeCp)2 and HI and then H2, in which the film or its face changes"], "conditions": "Ru(MeCp)2 at 10 Pa for 2 s, then HI at 100 Pa for 10 s, then H2 at 100 Pa for 10 s, each followed by 5 s in vacuum.", "method": {"slab": "The slab was cut from the crystal at rev-vdW-DF2's lattice (a = 2.711, c = 4.276 Å), and is 6.4 Å thick, with its lowest 50% of atoms held.", "dft": "Plane-wave PAW DFT in our DFT code. Each adsorbed fragment and each step was calculated alone on a slab about 11 to 14 Å wide. Learned potentials proposed poses and paths, and rev-vdW-DF2 gave the structures and the adsorbates' harmonic vibrations. r²SCAN+rVV10, optB88-vdW and RPBE are single points on those. optB88-vdW is close kin to rev-vdW-DF2, so their agreement shows little. RPBE has no dispersion, and can leave a molecule unbound on those structures, which acts as a false barrier to its landing, so its kinetics means little for bulky precursors.", "network": "The steps were listed by rule: the loss of each ligand, the scissions of small fragments, chosen transfers of H and of ligands, and the ways to volatile products. A step outside that list may be faster. A metal complex or silane that any of our cycles doses is taken only in the pose in which it lands, even where a step makes it on the face. Some have a form that is lower by 0.2 to about 2 eV, so such a step can be far too slow. A larger ligand breaks down only by the one or two routes that a rough search with the learned potential PET-MAD found easiest, and takes H in one order. That choice matters: for one Ru precursor, adding other cycles' carbon fragments cut the growth 7 to 600 times, and the precursor's own deposition thousands of times.", "rates": "Harmonic transition-state theory, on the adsorbates' own modes less a saddle's lowest, with those under 50 cm⁻¹ raised to that, and ideal gases with their full entropy. There's no tunnelling, and equivalent paths count once. Diffusion and a molecule's landing in its adsorbed state are assumed to have no barrier. An atom joins or leaves a solid, with no barrier, as a bare adatom. On a flat face a lone one usually lies well above the solid, so the last ligand may leave more easily at a real step or island. A metal atom can also do so with one of the face's O, as at a kink, and in a further run with one halogen. Either can give etching, which may or may not be real. Where DFT's layers of a compound film's own elements, or of Al or Zn, gather into islands, atoms also pass straight between those and the solids, which can speed etching as well as growth, though a step's values are a lone adatom's. Other atoms first have to leave theirs.", "simulation": "Our own mean-field rate equations, with 15 sites a nm² and nothing fitted to measurements, ran from the clean face for up to 100 cycles. Residues can go on building up for thousands, so even a growth that isn't marked as still changing may later fall, or stop. By-products never return, one with a metal, Si or B but no C or H leaves no faster than its vapour pressure in that functional allows (where it isn't also a reactant, and the calculated solids and 100 Pa of O2 can make it up; RPBE's is often many powers of ten above the others', and can give false etching), and the face keeps its structure. In a cycle, residues stay on top and block the face, and a solid that their chemical potentials favour is only noted. The precursor was also run by itself, on the steps that all its cycles on this face share, and once more with its metal's carbides, nitrides, oxides and phosphides free to grow and one atomic layer of the film within reach. Any carbon of its own can also become graphite, with no barrier, in a third such run, and in no other. In those three its own O, and its N except on a nitride, are crowded as its other fragments are. No other solid has a surface of its own, so the model can miss the growth of an oxide that ends a real window. The cycles ended sooner only where they repeated exactly, or were very slow to integrate. Any others are marked as still changing if their deposit varied by over 5% plus 0.005 atoms a nm² in the last 30, unless they swing. A swing's mean can depend on the time steps. Bare foreign adatoms that are under 1e-20 a site name no solid, unless the face also holds islands of them, or bare carbon chains.", "crowding": "A fragment's binding weakens as in DFT's layers of it, or of one with the same two or more atoms other than H, and steeply beyond the densest, which a small cell can make too sharp for a large ligand. Any other, and NH3, is raised by the layer's spreading pressure times its van der Waals footprint, and if it's volatile by at most its binding. Any attraction in DFT's layers is left out, unless single atoms gather into islands. A gas with a calculated vapour pressure counts as volatile above 1e-4 Pa, a sharp switch that can itself start or stop the growth. Only this cycle's own layers lend their curves, so another cycle on this face may crowd the same fragment differently. A molecule that may lie on top of the layer takes almost no room, so one that evaporates slowly can pile up past a layer. A metal complex's saddle is raised as its reactants are, and any other by the mean of its two sides. There are no hydrogen bonds between unlike species, so NH3 and H2O are hindered too much. In 5678 of our rev-vdW-DF2 calculations of a fragment or a saddle in a layer of another, made after this rule was chosen, the mean rise was 0.52 eV, and 0.80 eV by this rule, whose mean error was 0.50 eV (77% of the rises' mean size). 40% of those layers were of O, CO, Cl or F, and 75% on pure metals. A full layer can jam, since a step's products need their whole size in it, which can give a false lack of growth. Growth can be very sensitive to those sizes: making one residue 7% smaller cut one cycle's a hundredfold, and giving fragments that differ only in H their own sizes, in place of one, moved some onsets by over 200 K, in several functionals alike. The model also assumes that H crowds only H, that bare metal atoms crowd only each other, that a co-reactant's own O, N, halogen, Si, B, Al or Zn species crowd only each other (but for O beside a halide or oxide precursor), and that all the rest crowd each other. In DFT's layers those groups do crowd each other. The assumption stands in for a real layer's defects and for reactions on top of it, so the groups' amounts can add up to more than a real face holds. One further run has a single group. Where a layer was calculated in two cells, and its lone fragment binds more strongly in the wider one than in the narrower, that gain is left out, as is any smaller repulsion."}, "checks_against_measurements": ["This model missed our pass mark against published processes (70% of each outcome right, and temperatures within 50 K, better than guessing their median and 75% in order). So did an earlier version, whose cases guided its changes. It ran at its own doses, on flat faces, and is fitted to no case, but wasn't built blind to any. Growth counted, self-limited or not, at any temperature that the paper tried, unless one foreign solid stayed favoured. The figures are rev-vdW-DF2's. Its new cases are too few for a pass. Of 6 processes that grew the metal, it grew it in 3, but all of those are just old cases with one more dose. In 6 that grew an oxide or a nitride, it grew no metal, but nothing else either. For 7 precursors, its temperatures of decomposition were a mean 219 K from the published ones (42% of the absolute temperature; +162 K with its sign), or 120 K (23%; +40 K) if their carbon can become graphite, against 85 K for guessing their median. Many of the published ones are only upper bounds, and one is disputed. On the old cases, which are no test of the changes, it grew the metal in 19 of the 24 that did (RPBE in 4, and rev-vdW-DF2 in 2 if every adsorbate crowds every other), and wrongly in 3 of the 11 that didn't. It was off by 78 K (16%; +58 K) in 18 lowest reported temperatures of growth, against 47 K for guessing, and by 267 K (50%; +255 K) in 8 of decomposition, or 126 K (24%; +37 K) with graphite, against 86 K. Temperatures outside 50 to 650 °C count as those ends, and without graphite 9 of the 15 precursors didn't decompose below 650 °C. Most of the processes that grew the metal burn the ligands of Ru, Rh or Ir, and none confirms the model's growth from a chloride, or of a silicide or an aluminide.", "Against the tabulated enthalpies of 26 whole reactions of 12 precursors (halides, carbonyls and RuO₄), for each molecule of precursor, the mean absolute error was 1.57 eV (47% of the mean size) in rev-vdW-DF2, 1.59 (47%) in r²SCAN+rVV10, 1.94 (57%) in optB88-vdW and 1.76 (52%) in RPBE. Every one was too far uphill in every method, so the methods' spread doesn't show this error. VASP repeated three of them in all but RPBE, and was a further 0.05 to 0.36 eV uphill (2% to 13% of the error). In rev-vdW-DF2, 93 differences between them of over 0.3 eV (5.1 on average) were 15% off, and 95% had the right sign. So rev-vdW-DF2 missed our pass mark (0.5 eV and 15%). For 3 that burn two precursors' ligands, the mean absolute error was 5.53 eV (8.9% of the mean size) in rev-vdW-DF2, 4.46 (7.1%) in r²SCAN+rVV10, 5.67 (9.1%) in optB88-vdW and 4.88 (7.8%) in RPBE. So rev-vdW-DF2 missed our pass mark (the same).", "Against 15 barriers of small molecules on Ru, Rh, Ir and NiAl, derived from measurements (three are those of functionals that match molecular beams, one of them RPBE), the mean absolute error was 0.41 eV (46% of the mean size) in rev-vdW-DF2, 0.50 (55%) in r²SCAN+rVV10, 0.35 (39%) in optB88-vdW and 0.16 (18%) in RPBE. On average rev-vdW-DF2 put the 7 from the gas 0.56 eV (77%) too low, the 5 splittings on the surface 0.29 eV (31%) too low and the 3 recombinations 0.28 eV (22%) too high. In rev-vdW-DF2, 29 differences between them of over 0.2 eV (0.87 on average) were 58% off, and 86% had the right sign. So rev-vdW-DF2 missed our pass mark (0.2 eV and 25%, with differences under 50% off and 85% right in sign). RPBE met it. Trends between faces are barely tested. No measured case had a halogen, a precursor or a large ligand, or was on Mo or a silicide.", "Against 9 binding energies of H, O and small molecules on Ru, Rh and Ir, derived from measurements, the mean absolute error was 0.33 eV (29% of the mean size) in rev-vdW-DF2, 0.49 (43%) in r²SCAN+rVV10, 0.33 (29%) in optB88-vdW and 0.29 (25%) in RPBE. In rev-vdW-DF2, all of them were too strong. RPBE's error is mostly that of NH₃ and two alkanes, which it binds too weakly or not at all. In rev-vdW-DF2, 7 differences between them of over 0.2 eV (0.61 on average) were 25% off, and 100% had the right sign. So rev-vdW-DF2 missed our pass mark (0.2 eV and 25%, with differences under 50% off and 85% right in sign). Trends between faces are barely tested. No measured case had a halogen, a precursor or a large ligand, or was on Mo or a compound."], "this_network": {"fragments": 58, "steps": {"with a saddle": 67, "with an estimated top": 3, "dropped, since a fragment of theirs falls apart by itself": 1}, "layers": 8}, "how_steps_are_given": "Each functional's list is the reaction energy and the barrier (electronic, in eV), and log10 of the rate constant per second at 200, 300 and 400 °C. All are for the bare face, and count from reactants that lie apart, so crowding changes them. A rate is the constant times each reactant's coverage, and a landing's is for one site at its dose's pressure. The bonds and the prefactor are rev-vdW-DF2's, and the prefactor goes with the electronic barrier at 300 °C. The lists of fastest steps rank only scissions, chosen transfers and desorption, and not additions or most other reverse steps, which may be faster.", "cycle": {"simulation": "rev-vdW-DF2's at 450 °C", "outcome": "self-limited growth, with solid C favoured", "its last cycle's balance for each Ru atom, to two figures, without traces but with side reactions, which an endless supply of gas can make huge": "Ru(MeCp)2(g) + 1800 HI(g) → Ru(s) + 2.7 C2H4(g) + 880 H2(g) + 880 I2(g) + 6.5 CH4(g) + 28 I(g)", "doubt": "For its gases to leave at 450 °C, the model's crowding has to weaken their binding: I2's by at least 2.7 eV and I's by at least 1.5 eV. On a real face they may stay, or react in another way.", "route": "One closed route along that cycle's net flows, for one unit of Ru. Others run beside it, so its net reaction needn't be the balance. On balance this route takes up no HI.", "net": {"reaction": "Ru(MeCp)2(g) + 32/3 H2(g) → Ru(s) + 19/6 C2H4(g) + 17/3 CH4(g)", "electronic energy, and free energy at 200, 300 and 400 °C with each gas at 1 bar, in eV": {"rev-vdW-DF2": [-5.42, -3.14, -2.98, -2.78], "r²SCAN+rVV10": [-6.16, -3.88, -3.72, -3.52], "optB88-vdW": [-5.55, -3.27, -3.11, -2.91], "RPBE": [-6.64, -4.36, -4.2, -4.0]}, "agreement": "The functionals agree on the sign at 300 °C, where they differ by up to 1.22 eV, or 35% of its mean size.", "by_other_methods": {"about": "Enthalpy at 298 K, partly from measurement. The gases and the solid's free atoms are in each method, in Gaussians, with rev-vdW-DF2's vibrations. The atoms condense by their elements' measured enthalpies of sublimation (CRC Handbook, 2000), and a compound forms from its elements in rev-vdW-DF2. It has no spin–orbit coupling, whose lowering of a heavy atom would put deposition further downhill. No rate or simulation uses it. Against the tabulated enthalpies of 12 reductions of gaseous halides and oxides by H₂, the mean absolute error was 0.46 eV (20% of the mean size) in ωB97M-V, 0.55 (23%) in ωB97M(2) and 0.35 (15%) in CCSD(T). So ωB97M-V missed our pass mark (0.5 eV and 15%). On the 26 reactions by which the slabs' methods were checked, the mean absolute error was 0.72 eV (21% of the mean size) in ωB97M-V, 0.85 (25%) in ωB97M(2) and 0.32 (9.4%) in CCSD(T). On the 3 that burn ligands, the mean absolute error was 1.68 eV (2.7% of the mean size) in ωB97M-V, 1.68 (2.7%) in ωB97M(2) and 0.32 (2.1%) in CCSD(T) (on the 1 that gave a value). No scored case had Rh or Ir.", "enthalpy_at_25_°C_eV": {"CCSD(T)": -4.32, "ωB97M-V": -4.85, "ωB97M(2)": -4.05}}}, "doses": [{"dose": "Ru(MeCp)2", "sum": "Ru(MeCp)2(g) → Ru(s) + 2 CCHCHCHC* + 1/2 CCHCHC* + 7/2 H2(g)", "steps": [{"step": "Ru(MeCp)2(g) → Ru(MeCp)2*", "rev-vdW-DF2": [-1.3, 0.0, 3.7, 3.7, 3.6], "r²SCAN+rVV10": [-1.64, 0.0, 3.7, 3.7, 3.6], "optB88-vdW": [-1.27, 0.0, 3.7, 3.7, 3.6], "RPBE": [0.49, 0.49, -5.9, -4.9, -4.1]}, {"step": "Ru(MeCp)2* → Ru(cyclo[C(CH2)CHCHCHCH])(MeCp)* + H*", "rev-vdW-DF2": [-1.96, 0.43, 9.8, 10.5, 10.9], "r²SCAN+rVV10": [-2.13, 0.41, 10.1, 10.7, 11.1], "optB88-vdW": [-1.8, 0.55, 8.6, 9.5, 10.1], "RPBE": [-0.96, 0.7, 7.0, 8.1, 8.9], "bonds_at_the_saddle": "C–H 1.44 Å", "log10_prefactor": 14.3}, {"step": "Ru(cyclo[C(CH2)CHCHCHCH])(MeCp)* → Ru(MeCp)* + cyclo[C(CH2)CHCHCHCH]*", "rev-vdW-DF2": [0.05, 12.6, 12.7, 12.8], "r²SCAN+rVV10": [-0.92, 0.05, 12.6, 12.7, 12.8], "optB88-vdW": [-0.96, 0.0, 13.0, 13.1, 13.1], "RPBE": [-1.08, 0.11, 12.0, 12.2, 12.4], "bonds_at_the_saddle": "Ru–C 2.47 Å", "log10_prefactor": 13.2}, {"step": "Ru(MeCp)* → Ru(cyclo[C(CH2)CHCHCHCH])* + H*", "rev-vdW-DF2": [-0.07, 0.76, 5.6, 6.7, 7.6], "r²SCAN+rVV10": [-0.21, 0.75, 5.7, 6.8, 7.6], "optB88-vdW": [0.14, 0.87, 4.4, 5.8, 6.7], "RPBE": [0.47, 1.12, 1.8, 3.6, 4.9], "bonds_at_the_saddle": "C–H 1.58 Å", "log10_prefactor": 13.4}, {"step": "Ru(cyclo[C(CH2)CHCHCHCH])* → Ru* + cyclo[C(CH2)CHCHCHCH]*", "note": "Its top is the highest of several saddles.", "rev-vdW-DF2": [-0.51, 0.46, 8.4, 9.2, 9.7], "r²SCAN+rVV10": [-0.44, 0.58, 7.1, 8.1, 8.8], "optB88-vdW": [-0.52, 0.46, 8.4, 9.2, 9.7], "RPBE": [-0.16, 0.91, 3.7, 5.3, 6.4], "bonds_at_the_saddle": "Ru–C 2.29 Å", "log10_prefactor": 13.3}, {"step": "cyclo[C(CH2)CHCHCHCH]* → cyclo[C(CH)CHCHCHCH]* + H*", "times": "2", "rev-vdW-DF2": [0.16, 0.71, 6.9, 7.9, 8.7], "r²SCAN+rVV10": [0.09, 0.68, 7.2, 8.3, 9.0], "optB88-vdW": [0.31, 0.84, 5.5, 6.8, 7.7], "RPBE": [0.31, 0.84, 5.5, 6.8, 7.7], "bonds_at_the_saddle": "C–H 1.62 Å", "log10_prefactor": 14.2}, {"step": "cyclo[C(CH)CHCHCHCH]* → cyclo[C(C)CHCHCHCH]* + H*", "times": "2", "rev-vdW-DF2": [-0.27, 0.37, 10.2, 10.8, 11.1], "r²SCAN+rVV10": [-0.32, 0.36, 10.3, 10.8, 11.2], "optB88-vdW": [-0.22, 0.42, 9.7, 10.3, 10.8], "RPBE": [-0.23, 0.4, 9.9, 10.5, 10.9], "bonds_at_the_saddle": "C–H 1.60 Å", "log10_prefactor": 14.0}, {"step": "cyclo[C(C)CHCHCHCH]* → cyclo[C(C)CCHCHCH]* + H*", "times": "2", "rev-vdW-DF2": [0.26, 0.84, 5.8, 7.1, 8.0], "r²SCAN+rVV10": [0.22, 0.84, 5.8, 7.1, 8.1], "optB88-vdW": [0.33, 0.91, 5.1, 6.5, 7.5], "RPBE": [0.34, 0.91, 5.0, 6.5, 7.5], "bonds_at_the_saddle": "C–H 1.65 Å", "log10_prefactor": 14.5}, {"step": "cyclo[C(C)CCHCHCH]* → CCHCHCHCC*", "times": "2", "rev-vdW-DF2": [-0.43, 0.79, 5.7, 7.2, 8.3], "r²SCAN+rVV10": [-0.51, 0.86, 5.1, 6.7, 7.8], "optB88-vdW": [-0.42, 0.69, 6.8, 8.1, 9.0], "RPBE": [-0.47, 0.46, 9.3, 10.2, 10.8], "bonds_at_the_saddle": "C–C 1.97 Å", "log10_prefactor": 14.2}, {"step": "CCHCHCHCC* → CCHCHCHC* + C*", "times": "2", "rev-vdW-DF2": [-0.71, 0.91, 3.8, 5.5, 6.6], "r²SCAN+rVV10": [-0.85, 1.0, 2.9, 4.7, 6.0], "optB88-vdW": [-0.72, 0.81, 4.9, 6.4, 7.4], "RPBE": [-0.7, 0.65, 6.6, 7.8, 8.6], "bonds_at_the_saddle": "C–C 2.04 Å", "log10_prefactor": 13.5}, {"step": "C* + H* → CH*", "times": "1/2", "rev-vdW-DF2": [-0.05, 0.79, 4.9, 6.4, 7.5], "r²SCAN+rVV10": [0.04, 0.86, 4.2, 5.8, 7.0], "optB88-vdW": [-0.11, 0.79, 5.0, 6.4, 7.5], "RPBE": [-0.12, 0.78, 5.1, 6.6, 7.6], "bonds_at_the_saddle": "C–H 1.62 Å", "log10_prefactor": 13.4}, {"step": "CH* + C* → CHC*", "times": "1/2", "rev-vdW-DF2": [0.3, 1.35, -1.4, 1.1, 2.9], "r²SCAN+rVV10": [0.41, 1.48, -2.8, 0.0, 1.9], "optB88-vdW": [0.32, 1.36, -1.5, 1.1, 2.8], "RPBE": [0.26, 1.31, -0.9, 1.5, 3.2], "bonds_at_the_saddle": "C–C 2.12 Å", "log10_prefactor": 13.0}, {"step": "CHC* + C* → CCHC*", "times": "1/2", "rev-vdW-DF2": [0.33, 1.23, 0.0, 2.3, 3.9], "r²SCAN+rVV10": [0.47, 1.34, -1.1, 1.4, 3.1], "optB88-vdW": [0.3, 1.25, -0.1, 2.2, 3.8], "RPBE": [0.27, 1.23, 0.1, 2.3, 3.9], "bonds_at_the_saddle": "C–C 1.90 Å", "log10_prefactor": 13.1}, {"step": "CCHC* + H* → CHCHC*", "times": "1/2", "rev-vdW-DF2": [-0.09, 0.56, 7.3, 8.3, 9.1], "r²SCAN+rVV10": [-0.06, 0.6, 6.9, 8.0, 8.8], "optB88-vdW": [-0.17, 0.56, 7.3, 8.4, 9.1], "RPBE": [-0.14, 0.56, 7.3, 8.4, 9.1], "bonds_at_the_saddle": "C–H 1.67 Å", "log10_prefactor": 13.3}, {"step": "CHCHC* + C* → CCHCHC*", "times": "1/2", "rev-vdW-DF2": [-0.28, 1.02, 2.0, 3.9, 5.3], "r²SCAN+rVV10": [-0.14, 1.16, 0.5, 2.7, 4.2], "optB88-vdW": [-0.3, 1.04, 1.8, 3.8, 5.1], "RPBE": [-0.34, 1.01, 2.1, 4.0, 5.4], "bonds_at_the_saddle": "C–C 2.00 Å", "log10_prefactor": 12.9}, {"step": "2 H* → H2*, with no saddle by assumption", "times": "7/2", "note": "Many starts of H2* fell apart as they relaxed on the learned potential PET-MAD, so the simulation lets it split and rejoin with no saddle, beside any path that has one. DFT didn't test that.", "reaction_energy_eV": {"rev-vdW-DF2": 0.71, "r²SCAN+rVV10": 0.77, "optB88-vdW": 0.67, "RPBE": 0.66}}, {"step": "H2* → H2(g)", "times": "7/2", "rev-vdW-DF2": [0.52, 0.52, 9.1, 9.9, 10.5], "r²SCAN+rVV10": [0.69, 0.69, 7.3, 8.5, 9.3], "optB88-vdW": [0.44, 0.44, 9.9, 10.6, 11.1], "RPBE": [0.28, 0.28, 11.6, 12.0, 12.3], "log10_prefactor": 14.5}, {"step": "Ru* → Ru(s)", "reaction_energy_eV": {"rev-vdW-DF2": -1.34, "r²SCAN+rVV10": -1.37, "optB88-vdW": -1.26, "RPBE": -1.24}}]}, {"dose": "HI", "sum": "2 CCHCHCHC* → 2 CCHCHC* + 2/3 CCHC* + 2/3 H2(g)", "steps": [{"step": "CCHCHCHC* → CHCHCHC* + C*", "times": "2", "rev-vdW-DF2": [0.32, 1.68, -4.2, -1.2, 0.9], "r²SCAN+rVV10": [0.22, 1.73, -4.7, -1.6, 0.6], "optB88-vdW": [0.41, 1.66, -4.0, -1.0, 1.1], "RPBE": [0.42, 1.67, -4.1, -1.1, 1.0], "bonds_at_the_saddle": "C–C 2.26 Å", "log10_prefactor": 13.6}, {"step": "CHCHCHC* → CCHCHC* + H*", "times": "2", "rev-vdW-DF2": [-0.25, 0.32, 10.8, 11.3, 11.6], "r²SCAN+rVV10": [-0.27, 0.32, 10.8, 11.2, 11.5], "optB88-vdW": [-0.21, 0.35, 10.5, 11.0, 11.3], "RPBE": [-0.23, 0.33, 10.7, 11.2, 11.5], "bonds_at_the_saddle": "C–H 1.60 Å", "log10_prefactor": 14.0}, {"step": "C* + H* → CH*", "times": "2/3", "values": "as above"}, {"step": "CH* + C* → CHC*", "times": "2/3", "values": "as above"}, {"step": "CHC* + C* → CCHC*", "times": "2/3", "values": "as above"}, {"step": "2 H* → H2*, with no saddle by assumption", "times": "2/3", "values": "as above"}, {"step": "H2* → H2(g)", "times": "2/3", "values": "as above"}]}, {"dose": "H2", "sum": "5/2 CCHCHC* + 2/3 CCHC* + 89/6 H2(g) → 19/6 C2H4(g) + 17/3 CH4(g)", "steps": [{"step": "H2(g) → H2*", "times": "89/6", "rev-vdW-DF2": [-0.52, 0.0, 5.8, 5.7, 5.7], "r²SCAN+rVV10": [-0.69, 0.0, 5.8, 5.7, 5.7], "optB88-vdW": [-0.44, 0.0, 5.8, 5.7, 5.7], "RPBE": [-0.28, 0.0, 5.8, 5.7, 5.7]}, {"step": "H2* → 2 H*, with no saddle by assumption", "times": "89/6", "note": "Many starts of H2* fell apart as they relaxed on the learned potential PET-MAD, so the simulation lets it split and rejoin with no saddle, beside any path that has one. DFT didn't test that.", "reaction_energy_eV": {"rev-vdW-DF2": -0.71, "r²SCAN+rVV10": -0.77, "optB88-vdW": -0.67, "RPBE": -0.66}}, {"step": "CCHCHC* + H* → CHCHCHC*", "times": "5/2", "rev-vdW-DF2": [0.25, 0.56, 7.2, 8.3, 9.1], "r²SCAN+rVV10": [0.27, 0.6, 6.9, 8.0, 8.8], "optB88-vdW": [0.21, 0.56, 7.2, 8.3, 9.1], "RPBE": [0.23, 0.56, 7.3, 8.4, 9.1], "bonds_at_the_saddle": "C–H 1.60 Å", "log10_prefactor": 13.3}, {"step": "CHCHCHC* → CHCHC* + CH*", "times": "5/2", "rev-vdW-DF2": [-0.01, 0.83, 4.5, 6.0, 7.0], "r²SCAN+rVV10": [-0.1, 0.87, 4.0, 5.6, 6.7], "optB88-vdW": [-0.03, 0.85, 4.3, 5.8, 6.9], "RPBE": [0.0, 0.84, 4.3, 5.9, 7.0], "bonds_at_the_saddle": "C–C 1.91 Å", "log10_prefactor": 13.3}, {"step": "CHCHC* → CCHC* + H*", "times": "5/2", "rev-vdW-DF2": [0.09, 0.65, 7.6, 8.6, 9.3], "r²SCAN+rVV10": [0.06, 0.66, 7.5, 8.5, 9.2], "optB88-vdW": [0.17, 0.73, 6.7, 7.9, 8.7], "RPBE": [0.14, 0.7, 7.0, 8.1, 8.9], "bonds_at_the_saddle": "C–H 1.67 Å", "log10_prefactor": 14.3}, {"step": "CCHC* → CHC* + C*", "times": "19/6", "rev-vdW-DF2": [-0.33, 0.91, 4.3, 5.9, 7.1], "r²SCAN+rVV10": [-0.47, 0.86, 4.7, 6.3, 7.4], "optB88-vdW": [-0.3, 0.95, 3.9, 5.6, 6.8], "RPBE": [-0.27, 0.96, 3.7, 5.5, 6.7], "bonds_at_the_saddle": "C–C 1.90 Å", "log10_prefactor": 13.9}, {"step": "CHC* + H* → CH2C*", "times": "19/6", "rev-vdW-DF2": [0.1, 0.9, 3.8, 5.4, 6.6], "r²SCAN+rVV10": [0.18, 0.94, 3.3, 5.1, 6.3], "optB88-vdW": [-0.03, 0.91, 3.7, 5.4, 6.6], "RPBE": [-0.05, 0.89, 3.9, 5.6, 6.8], "bonds_at_the_saddle": "C–H 1.48 Å", "log10_prefactor": 13.4}, {"step": "CH2C* + H* → CH2CH*", "times": "19/6", "rev-vdW-DF2": [0.52, 0.62, 6.5, 7.7, 8.5], "r²SCAN+rVV10": [0.57, 0.66, 6.1, 7.3, 8.2], "optB88-vdW": [0.5, 0.62, 6.5, 7.7, 8.5], "RPBE": [0.49, 0.6, 6.7, 7.8, 8.6], "bonds_at_the_saddle": "C–H 1.52 Å", "log10_prefactor": 13.1}, {"step": "CH2CH* + H* → C2H4*", "times": "19/6", "rev-vdW-DF2": [0.31, 0.59, 6.7, 7.9, 8.7], "r²SCAN+rVV10": [0.35, 0.62, 6.4, 7.6, 8.4], "optB88-vdW": [0.27, 0.59, 6.7, 7.9, 8.7], "RPBE": [0.28, 0.58, 6.8, 8.0, 8.7], "bonds_at_the_saddle": "C–H 1.57 Å", "log10_prefactor": 13.1}, {"step": "C2H4* → C2H4(g)", "times": "19/6", "rev-vdW-DF2": [1.45, 1.45, 1.4, 4.1, 6.0], "r²SCAN+rVV10": [1.72, 1.72, -1.5, 1.7, 3.9], "optB88-vdW": [1.28, 1.28, 3.3, 5.6, 7.3], "RPBE": [0.53, 0.53, 11.2, 12.2, 12.9], "log10_prefactor": 16.9}, {"step": "C* + H* → CH*", "times": "19/6", "values": "as above"}, {"step": "CH* + H* → CH2*", "times": "17/3", "rev-vdW-DF2": [0.59, 0.66, 6.1, 7.4, 8.2], "r²SCAN+rVV10": [0.65, 0.71, 5.5, 6.9, 7.8], "optB88-vdW": [0.57, 0.66, 6.1, 7.4, 8.2], "RPBE": [0.55, 0.62, 6.5, 7.7, 8.5], "bonds_at_the_saddle": "C–H 1.50 Å", "log10_prefactor": 13.1}, {"step": "CH2* + H* → CH3*", "times": "17/3", "rev-vdW-DF2": [0.19, 0.63, 6.2, 7.4, 8.3], "r²SCAN+rVV10": [0.24, 0.67, 5.7, 7.0, 7.9], "optB88-vdW": [0.13, 0.62, 6.3, 7.5, 8.4], "RPBE": [0.12, 0.6, 6.5, 7.7, 8.5], "bonds_at_the_saddle": "C–H 1.59 Å", "log10_prefactor": 12.9}, {"step": "CH3* + H* → CH4*", "times": "17/3", "rev-vdW-DF2": [0.52, 1.16, 1.8, 4.1, 5.7], "r²SCAN+rVV10": [0.67, 1.28, 0.6, 3.1, 4.8], "optB88-vdW": [0.31, 1.06, 2.9, 5.0, 6.5], "RPBE": [-0.01, 0.96, 4.0, 5.9, 7.2], "bonds_at_the_saddle": "C–H 1.56 Å", "log10_prefactor": 14.3}, {"step": "CH4* → CH4(g)", "times": "17/3", "rev-vdW-DF2": [0.13, 0.13, 11.4, 11.4, 11.4], "r²SCAN+rVV10": [0.18, 0.18, 10.8, 10.9, 11.0], "optB88-vdW": [0.16, 0.16, 10.9, 11.1, 11.1], "RPBE": [-0.11, 0.0, 13.0, 13.1, 13.1], "log10_prefactor": 12.5}]}]}, "competing_reactions": {"fastest_steps_of_each_reactant_and_ligand": {"Ru(MeCp)2*": [{"step": "Ru(MeCp)2* → Ru(cyclo[C(CH2)CHCHCHCH])(MeCp)* + H*", "values": "as above"}, {"step": "Ru(MeCp)2* → Ru(MeCp)2(g)", "rev-vdW-DF2": [1.3, 1.3, 3.5, 5.9, 7.5], "r²SCAN+rVV10": [1.64, 1.64, -0.1, 2.9, 5.0], "optB88-vdW": [1.27, 1.27, 3.9, 6.2, 7.8], "RPBE": [-0.49, 0.0, 13.0, 13.1, 13.1], "log10_prefactor": 17.3}, {"step": "Ru(MeCp)2* → Ru(MeCp)* + (MeCp)*", "rev-vdW-DF2": [-2.25, 1.23, 0.7, 2.9, 4.4], "r²SCAN+rVV10": [-2.38, 1.26, 0.3, 2.6, 4.1], "optB88-vdW": [-2.24, 1.27, 0.3, 2.5, 4.1], "RPBE": [-1.63, 1.43, -1.4, 1.1, 2.9], "bonds_at_the_saddle": "Ru–C 2.23 Å", "log10_prefactor": 13.7}], "HI*": [{"step": "HI* → H* + I*", "note": "Its top isn't a converged saddle, but is held where a learned potential's was.", "rev-vdW-DF2": [-2.42, 0.0, 12.5, 12.5, 12.5], "r²SCAN+rVV10": [-2.64, 0.0, 12.5, 12.5, 12.5], "optB88-vdW": [-2.32, 0.0, 12.4, 12.4, 12.4], "RPBE": [-2.24, 0.02, 12.3, 12.3, 12.3], "log10_prefactor": 12.5}, {"step": "HI* → HI(g)", "rev-vdW-DF2": [0.78, 0.78, 6.7, 8.0, 8.9], "r²SCAN+rVV10": [0.9, 0.9, 5.5, 7.0, 8.1], "optB88-vdW": [0.77, 0.77, 6.8, 8.1, 9.0], "RPBE": [0.17, 0.17, 13.0, 13.1, 13.1], "log10_prefactor": 14.9}], "H2*": [{"step": "H2* → 2 H*", "rev-vdW-DF2": [-0.71, 0.04, 13.0, 13.1, 13.1], "r²SCAN+rVV10": [-0.77, 0.02, 13.0, 13.1, 13.1], "optB88-vdW": [-0.67, 0.05, 13.0, 13.1, 13.1], "RPBE": [-0.66, 0.04, 13.0, 13.1, 13.1], "bonds_at_the_saddle": "H–H 1.18 Å", "log10_prefactor": 13.4}, {"step": "H2* → H2(g)", "values": "as above"}], "(MeCp)*": [{"step": "(MeCp)* → cyclo[C(CH2)CHCHCHCH]* + H*", "rev-vdW-DF2": [-0.59, 0.21, 11.7, 11.9, 12.0], "r²SCAN+rVV10": [-0.67, 0.18, 12.0, 12.1, 12.3], "optB88-vdW": [-0.52, 0.29, 10.8, 11.1, 11.4], "RPBE": [-0.42, 0.35, 10.2, 10.7, 11.0], "bonds_at_the_saddle": "C–H 1.46 Å", "log10_prefactor": 13.7}]}, "the_precursor_alone": {"about": "One dose and purge of the precursor on the clean face at 400 °C, in rev-vdW-DF2's simulation.", "gases_given_off_less_taken_up_per_nm2": {"H2(g)": 5.3, "Ru(MeCp)2(g)": -1.5}, "left_on_each_nm2": {"CCHCHCHC*": 2.9, "CCHCHC*": 0.69, "CCHC*": 0.17}, "one_of_its_routes": "Ru(MeCp)2(g) → Ru(s) + 2 CCHCHCHC* + 1/2 CCHCHC* + 7/2 H2(g)", "steps": [{"step": "Ru(MeCp)2(g) → Ru(MeCp)2*", "values": "as above"}, {"step": "Ru(MeCp)2* → Ru(cyclo[C(CH2)CHCHCHCH])(MeCp)* + H*", "values": "as above"}, {"step": "Ru(cyclo[C(CH2)CHCHCHCH])(MeCp)* → Ru(MeCp)* + cyclo[C(CH2)CHCHCHCH]*", "values": "as above"}, {"step": "Ru(MeCp)* → Ru(cyclo[C(CH2)CHCHCHCH])* + H*", "values": "as above"}, {"step": "Ru(cyclo[C(CH2)CHCHCHCH])* → Ru* + cyclo[C(CH2)CHCHCHCH]*", "values": "as above"}, {"step": "cyclo[C(CH2)CHCHCHCH]* → cyclo[C(CH)CHCHCHCH]* + H*", "times": "2", "values": "as above"}, {"step": "cyclo[C(CH)CHCHCHCH]* → cyclo[C(C)CHCHCHCH]* + H*", "times": "2", "values": "as above"}, {"step": "cyclo[C(C)CHCHCHCH]* → cyclo[C(C)CCHCHCH]* + H*", "times": "2", "values": "as above"}, {"step": "cyclo[C(C)CCHCHCH]* → CCHCHCHCC*", "times": "2", "values": "as above"}, {"step": "CCHCHCHCC* → CCHCHCHC* + C*", "times": "2", "values": "as above"}, {"step": "C* + H* → CH*", "times": "1/2", "values": "as above"}, {"step": "CH* + C* → CHC*", "times": "1/2", "values": "as above"}, {"step": "CHC* + C* → CCHC*", "times": "1/2", "values": "as above"}, {"step": "CCHC* + H* → CHCHC*", "times": "1/2", "values": "as above"}, {"step": "CHCHC* + C* → CCHCHC*", "times": "1/2", "values": "as above"}, {"step": "2 H* → H2*, with no saddle by assumption", "times": "7/2", "values": "as above"}, {"step": "H2* → H2(g)", "times": "7/2", "values": "as above"}, {"step": "Ru* → Ru(s)", "values": "as above"}]}, "by_thermodynamics": {"about": "Each reactant's most favourable overall reaction by itself or with the film, whatever its rate, among the calculated solids and this network's gases, by rev-vdW-DF2's free energy at 300 °C.", "Ru(MeCp)2": {"reaction": "Ru(MeCp)2(g) → Ru(s) + 17/2 C(s) + 7/2 CH4(g)", "electronic energy, and free energy at 200, 300 and 400 °C with each gas at 1 bar, in eV": {"rev-vdW-DF2": [-4.5, -6.02, -6.3, -6.57], "r²SCAN+rVV10": [-4.58, -6.1, -6.38, -6.65], "optB88-vdW": [-4.69, -6.21, -6.49, -6.76], "RPBE": [-3.43, -4.95, -5.23, -5.5]}, "agreement": "The functionals agree on the sign at 300 °C, where they differ by up to 1.26 eV, or 21% of its mean size."}, "HI": "none", "H2": "none"}, "decomposition_in_the_gas": {"method": "Single points in Gaussian bases in our DFT code, on PBE0-D3(BJ) structures, for the single steps that a search with the learned potential OrbMol-v2 found likeliest. Saddles have transition-state theory's rates, and bonds that break without one a ceiling, from rejoining at every collision. The rates are for 10 Pa of the vapour in 100 Pa of N2, and are forward ones alone, so less is lost where the products rejoin. Surfaces, chains and routes of several steps aren't counted, and can be far faster. Against 5 measured rates of silanes' and aluminium alkyls' eliminations at high pressure, the rates were off by a mean factor of 18.1 in ωB97M-V, 19.8 in PBE0-D3(BJ) and 86.0 in r²SCAN-D4. As free-energy barriers, in ωB97M-V, 8 differences between them of over 0.2 eV (0.68 on average) were 29% off, and 100% had the right sign. So ωB97M-V missed our pass mark (tenfold, with differences under 50% off and 85% right in sign). No transition metal's rate was checked, nor the slowing at low pressure. These rates aren't in the simulation.", "Ru(MeCp)2": {"fastest_at_400_°C": "Ru(MeCp)2 → Ru(cyclo[C(CH2)CHCHCHCH])(MeCp) + H", "log10 of a ceiling on the calculated channels' forward rate per second at 200, 300 and 400 °C": {"ωB97M-V": [-26.0, -18.5, -13.2], "PBE0-D3(BJ)": [-24.1, -16.9, -11.9], "r²SCAN-D4": [-22.9, -16.0, -11.0], "ωB97M(2)": [-25.9, -18.4, -13.2], "CCSD(T)": [-25.8, -18.4, -13.1]}}, "HI": {"fastest_at_400_°C": "HI → H + I", "log10 of a ceiling on the calculated channels' forward rate per second at 200, 300 and 400 °C": {"ωB97M-V": [-24.1, -18.8, -15.0], "PBE0-D3(BJ)": [-24.3, -18.9, -15.1], "r²SCAN-D4": [-24.6, -19.2, -15.3], "ωB97M(2)": [-24.9, -19.4, -15.6], "CCSD(T)": [-25.1, -19.6, -15.7]}}, "H2": {"fastest_at_400_°C": "H2 → 2 H", "log10 of a ceiling on the calculated channels' forward rate per second at 200, 300 and 400 °C": {"ωB97M-V": [-39.8, -31.6, -25.8], "PBE0-D3(BJ)": [-38.0, -30.1, -24.5], "r²SCAN-D4": [-39.4, -31.3, -25.6], "ωB97M(2)": [-39.8, -31.6, -25.8], "CCSD(T)": [-40.2, -31.9, -26.1]}}}}, "simulated_growth": {"about": "Simulated every 25 °C. Growth is the metal's atoms a nm² in the last cycle, and counts from 0.15. It's unlimited, as in chemical vapour deposition, if it's over 30 or if a dose of the precursor by itself still deposits over a quarter as much after 200 to 1,900 s of it, on the shared steps, which lack any traps or routes that this cycle's add. That deposit may then still be changing, by tenfold or more. What one reactant deposits otherwise is named at about that share, and etching is a net loss of the metal. Such rates assume an endless supply of gas. Self-limited growth needn't be saturated, since the cycle may clear the residues that stop a reactant by itself. A window is where growth is self-limited, the metal's share of the deposit is within 9 at.% of the film's, the precursor doesn't go on depositing with its residues, and no foreign solid is named. One is named only if it's favoured at the end of every dose (in unlimited growth, of the precursor's), among the elements and the incomplete set of compounds, nearly all binary, that were calculated. The face also has to hold over one atom a nm² of each of its foreign elements, even if only in whole ligands, so a solid may be favoured within a window too. Of several, the one that gains most for each of its atoms is named, though another may be more stable. All four functionals put every checked deposition from a halide, a carbonyl or RuO4 too far uphill, by about half of its enthalpy's mean size, so a lack of growth, or etching, may be false even where they agree.", "doubt": "The precursor's carbon has no sink in the model's main runs, so any that stays shuts the face, and limits the growth by assumption. A lack of deposition by the precursor alone, or a window's upper end, is therefore no sign that it's stable. In the other limit, if its carbon can also become graphite with no barrier, which may be too easy, the precursor alone first goes on depositing at 375 °C in rev-vdW-DF2. Only bare C atoms and chains become graphite, so any other fragments can jam the face, and delay that by over 100 K.", "rev-vdW-DF2": {"outcomes": {"50 to 425 °C": "no growth of Ru, with solid C favoured", "450 to 650 °C": "self-limited growth, with solid C favoured"}, "°C": [100, 150, 200, 250, 300, 350, 400], "Ru in a cycle": [0, 0, 0, 0, 0, 0.014, 0.095], "Ru from the precursor alone, with no sink for its carbon": [0, 0, 0, 0, 0, 0, 0], "Ru from the precursor alone, if its residues can form solids, and its carbon graphite, with no barrier": [0, 0, 0, 0, 0, 0, 1.8], "C left in broken ligands by its first dose": [16, 17, 18, 18, 18, 18, 18], "at_400_°C_where_the_cycles_give_no_growth": {"left_on_each_nm2": {"I*": 6.8, "CCHCHC*": 1.8, "CCHCHCHC*": 1.4, "CCHC*": 0.6}, "most_limiting_step": "CH3* + H* → CH4*, in the dose and purge of H2. Its barrier on the bare face is 1.16 eV. Made ten times faster both ways, it raises the growth a few cycles later from 0.095 to 0.85, the most of 18 tried that pile up no residue. Over the last 20 of 200 more cycles the mean growth is 0.85 with that haste, and 0.095 without."}}, "r²SCAN+rVV10": {"outcomes": {"50 to 300 °C": "no growth of Ru, with solid C favoured", "325 °C": "no growth of Ru", "350 °C": "no growth of Ru, with solid C favoured", "375 to 650 °C": "self-limited growth, with solid C favoured"}, "°C": [100, 150, 200, 250, 300, 350, 400], "Ru in a cycle": [0, 0, 0, 0, 0, 0, 0.53], "Ru from the precursor alone, with no sink for its carbon": [0, 0, 0, 0, 0, 0, 0], "Ru from the precursor alone, if its residues can form solids, and its carbon graphite, with no barrier": [0, 0.013, 0, 0, 0, 0, 0], "C left in broken ligands by its first dose": [18, 18, 17, 18, 18, 18, 18], "at_350_°C_where_the_cycles_give_no_growth": {"left_on_each_nm2": {"I*": 6.9, "CCHCHCHC*": 3.6}, "most_limiting_step": "CCHCHCHC* → CHCHCHC* + C*, in the dose and purge of H2. Its barrier on the bare face is 1.73 eV. Made ten times faster both ways, it raises the growth a few cycles later from 0.00043 to 0.022, the most of 22 tried that pile up no residue. Over the last 20 of 200 more cycles the mean growth is 0.15 with that haste, and 0.00043 without."}}, "optB88-vdW": {"outcomes": {"50 to 400 °C": "no growth of Ru, with solid C favoured", "425 to 650 °C": "self-limited growth, with solid C favoured"}, "°C": [100, 150, 200, 250, 300, 350, 400], "Ru in a cycle": [0, 0, 0, 0, 0, 0.08, 0.14], "Ru from the precursor alone, with no sink for its carbon": [0, 0, 0, 0, 0, 0, 0], "Ru from the precursor alone, if its residues can form solids, and its carbon graphite, with no barrier": [0, 0, 0, 0, 0, 0, 2.2], "C left in broken ligands by its first dose": [16, 16, 17, 18, 18, 18, 17], "at_400_°C_where_the_cycles_give_no_growth": {"left_on_each_nm2": {"I*": 6.7, "CCHCHC*": 1.6, "CCHCHCHC*": 1.3, "C*": 0.82}, "most_limiting_step": "CH3* + H* → CH4*, in the dose and purge of H2. Its barrier on the bare face is 1.06 eV. Made ten times faster both ways, it raises the growth a few cycles later from 0.14 to 0.91, the most of 18 tried that pile up no residue. Over the last 20 of 200 more cycles the mean growth is 0.91 with that haste, and 0.14 without."}}, "RPBE": {"outcomes": {"50 to 650 °C": "no growth of Ru"}, "°C": [100, 150, 200, 250, 300, 350, 400], "Ru in a cycle": [0, 0, 0, 0, 0, 0, 0], "Ru from the precursor alone, with no sink for its carbon": [0, 0, 0, 0, 0, 0, 0], "Ru from the precursor alone, if its residues can form solids, and its carbon graphite, with no barrier": [0, 0, 0, 0, 0, 0, 0], "C left in broken ligands by its first dose": [0, 0, 0, 0, 0, 0, 0], "at_400_°C_where_the_cycles_give_no_growth": {"left_on_each_nm2": {"I*": 4.4}, "most_limiting_step": "Ru(MeCp)2* → Ru(cyclo[C(CH2)CHCHCHCH])(MeCp)* + H*, in the dose and purge of Ru(MeCp)2. Its barrier on the bare face is 0.70 eV. Made ten times faster both ways, it raises the growth a few cycles later from 1.3e-07 to 1.3e-06, the most of 26 tried that pile up no residue. Over the last 20 of 200 more cycles the mean growth is 1.3e-06 with that haste, and 1.3e-07 without."}}, "rev-vdW-DF2, if every adsorbate crowds every other": {"50 to 450 °C": "no growth of Ru, with solid C favoured", "475 to 525 °C": "no growth of Ru", "550 °C": "no growth of Ru, with solid C favoured", "575 to 650 °C": "self-limited growth, with solid C favoured"}, "rev-vdW-DF2, if a metal atom can join or leave the film with one halogen, as at a kink": {"50 to 425 °C": "no growth of Ru, with solid C favoured", "450 to 650 °C": "self-limited growth, with solid C favoured"}}, "one_simulated_cycle": {"about": "Cycle 5 of rev-vdW-DF2's simulation at 450 °C, on each nm². Only the largest amounts are given.", "doses": [{"dose": "Ru(MeCp)2", "gases_given_off_less_taken_up": {"H2(g)": 0.32, "Ru(MeCp)2(g)": -0.17, "I(g)": 0.01}, "left_after_its_purge": {"I*": 6.1, "CCHCHC*": 2.9, "CCHCHCHC*": 0.59}}, {"dose": "HI", "gases_given_off_less_taken_up": {"HI(g)": -300, "H2(g)": 150, "I2(g)": 150, "I(g)": 4.7}, "left_after_its_purge": {"I*": 6.9, "CCHCHC*": 3.4, "CCHC*": 0.79, "CCHCHCHC*": 0.3}}, {"dose": "H2", "gases_given_off_less_taken_up": {"H2(g)": -2.7, "CH4(g)": 1.1, "HI(g)": 0.68, "C2H4(g)": 0.47, "I(g)": 0.025}, "left_after_its_purge": {"I*": 6.2, "CCHCHC*": 2.2, "CCHC*": 1.2, "C*": 0.62, "CCHCHCHC*": 0.34, "C2*": 0.11}}]}, "simulated_window_up_to_400_°C": {"rev-vdW-DF2": "none", "r²SCAN+rVV10": "none", "optB88-vdW": "none", "RPBE": "none", "agreement": "No functional has one.", "rev-vdW-DF2, if every adsorbate crowds every other": "none", "rev-vdW-DF2, if a metal atom can join or leave the film with one halogen, as at a kink": "none", "self-limited growth, without the window's other conditions": {"rev-vdW-DF2": "none", "r²SCAN+rVV10": "375 to 400 °C", "optB88-vdW": "none", "RPBE": "none"}}}